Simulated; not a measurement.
{"formula": "C9H8N4O2S", "space_group": "P-1", "property": "spin–orbit splittings at the band edges", "method": {"name": "r²SCAN with spin–orbit coupling", "program": "dft", "known_error": "In our tests on 11 semiconductors with no atom heavier than tellurium, r²SCAN's split-off energies were typically 5% under the measured ones (in Carrier and Wei, arXiv:cond-mat/0403409), while its gaps are usually too narrow, and its spin splittings have had only one test against measurement (Sakano et al., arXiv:1205.3005)."}, "notes": ["The bands, and so the gap, were made self-consistent with spin–orbit coupling, with no atom moved.", "The crystal has an inversion, which with time reversal keeps every level twofold, so no band's spins are split.", "Coordinates of k are in the reciprocal axes of the conventional cell."], "caution": "The crystal's structure or ground state is in some doubt; see the notes after the results.", "values": {"r²SCAN_gap_without_the_coupling_eV": 1.69, "r²SCAN_gap_with_the_coupling_eV": 1.69, "valence_top_at": "zone-boundary point k = (0.5, 0.5, 0)", "conduction_bottom_at": "zone-boundary point k = (0.5, 0.5, 0)", "valence_spin_splitting_meV": 0, "valence_spin_splitting_coefficient_α_eV_Å": 0, "conduction_spin_splitting_meV": 0, "conduction_spin_splitting_coefficient_α_eV_Å": 0}, "structure": {"cell": {"a": 4.974, "b": 5.54, "c": 17.589, "alpha": 81, "beta": 85.32, "gamma": 79.02}, "sites": [["C", "2i", 0.065, 0.0443, 0.2169], ["C", "2i", 0.0841, 0.205, 0.1483], ["C", "2i", 0.0568, 0.8045, 0.9158], ["C", "2i", 0.1037, 0.1317, 0.778], ["C", "2i", 0.138, 0.3029, 0.7036], ["C", "2i", 0.2225, 0.982, 0.9102], ["C", "2i", 0.2473, 0.1432, 0.842], ["C", "2i", 0.3297, 0.0825, 0.4249], ["C", "2i", 0.3561, 0.1857, 0.65], ["H", "2i", 0.0573, 0.6451, 0.3246], ["H", "2i", 0.0389, 0.6767, 0.9682], ["H", "2i", 0.0267, 0.2301, 0.4991], ["H", "2i", 0.1822, 0.0575, 0.2649], ["H", "2i", 0.198, 0.4724, 0.7152], ["H", "2i", 0.253, 0.428, 0.4535], ["H", "2i", 0.3344, -0.0066, 0.9595], ["H", "2i", 0.379, 0.2804, 0.8383], ["O", "2i", 0.2926, 0.5203, 0.0816], ["O", "2i", 0.3712, 0.4047, 0.2023], ["N", "2i", 0.1828, 0.2662, 0.4596], ["N", "2i", 0.2613, 0.3895, 0.1436], ["N", "2i", 0.2717, 0.8568, 0.4305], ["N", "2i", 0.4523, 0.707, 0.3873], ["S", "2i", 0.38, 0.8795, 0.6346]], "relaxed_in": "r²SCAN+rVV10", "starting_structure": "a measured one from the Crystallography Open Database"}, "ground_state": {"method": "r²SCAN+rVV10", "program": "dft", "energy_above_hull_meV_per_atom": 354, "magnetic_order": "none"}, "notes_on_the_results": {"notes": ["Without the coupling, neither edge is a threefold level that lies clear of the other bands, so no split-off energy is given.", "The remaining notes are on the crystal's structure and ground state.", "Its volume ends 5% smaller than in the measured structure from which it began. The calculation leaves out thermal and zero-point expansion.", "In our tests on crystals of molecules, so narrow a gap in r²SCAN+rVV10 was typically 25 to 40% narrower than HSE06's, which may itself be too narrow."]}, "run_times": {"this_property": ["r²SCAN single point, 2 runs (48 atoms): 9 s (24 k-points) and 17 s (98 k-points) on 16 vCPUs (AMD EPYC).", "r²SCAN single point with band energies, 2 runs (48 atoms, 24 k-points): 12 s (bands at 31 k-points) and 19 s (bands at 97 k-points) on 16 vCPUs (AMD EPYC).", "r²SCAN+SOC single point with band energies (48 atoms, 24 k-points, with a search for the band edges over many further k-points): 38 s on 16 vCPUs (AMD EPYC).", "Together these used 25 vCPU-minutes."]}}